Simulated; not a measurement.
{"formula": "V5O9", "space_group": "P1", "property": "orbital make-up of the electronic states", "method": {"name": "r²SCAN+U (U = 1 eV on V), with Löwdin's projections of the states", "program": "our DFT code", "known_error": "In our tests on eleven compounds of Cr to Ni, VASP's U, which acts on other orbitals than our DFT code's, gave the d states 1 to 9 points more of the valence edge, in one made the lowest empty state another band's, and moved the d states' centre up by up to 0.4 eV and the anion's p down by up to 0.6 in the five where those were compared, while another choice of orbitals often changes a share by 10 to 60% of itself."}, "notes": ["Our DFT code projects the states on free atoms' orbitals, made orthogonal by Löwdin's method, and our own script averages over energy, so counts and shares are approximate.", "A shell's centre is the mean energy of the middle 80% of its filled states, over all its element's atoms, and its marks are the means around their 10% and 90% points. Its count includes its share of the bonds, so a formally empty shell has one too.", "What a shell has below the lowest energy that is counted, as in the 2s bands of N, O and F, is left out, so its count can be short.", "Energies are from the valence-band top, and states are counted down to −12 eV. A shell may have gaps between its marks, so its centre is a mean and needn't be a level. Weight in a distant band can pull a mark far out, and the centre too.", "The U lowers the filled states of the shell that it acts on and raises the empty ones, so these figures depend on its size.", "The shares of the highest filled and the lowest empty state are means over any states that are degenerate with them. Those within 0.3 eV can differ, since a flatter band nearby can outweigh that state.", "The rest of the states lies in shells that aren't named, such as most elements' outer s, or in no orbital, as between the atoms. Most metals' empty p shells aren't projected on, so their neighbours' counts and shares take in part of that weight.", "The remaining notes are on the crystal's structure and ground state.", "In our tests on oxides, the gap in r²SCAN with a U missed measured ones by 0.5 eV on average, and was about as often too wide as too narrow.", "r²SCAN+U can choose the wrong magnetic order, or give one to a crystal that really has none."], "caution": "The crystal's structure or ground state is in some doubt; see the notes after the results.", "values": {"filled_shells": {"V 3d": {"electrons_per_atom": 3.0, "centre_eV": -3.5, "lower_mark_eV": -6.6, "upper_mark_eV": -0.4}, "O 2p": {"electrons_per_atom": 4.9, "centre_eV": -4.71, "lower_mark_eV": -6.7, "upper_mark_eV": -2.8}}, "shares_within_0.3_eV_of_the_valence_band_top_percent": {"V 3d": 80, "O 2p": 18, "the rest": 2}, "shares_within_0.3_eV_of_the_conduction_band_bottom_percent": {"V 3d": 84, "O 2p": 14, "the rest": 2}, "shares_of_the_highest_filled_state_percent": {"V 3d": 77, "O 2p": 22, "the rest": 2}, "shares_of_the_lowest_empty_state_percent": {"V 3d": 85, "O 2p": 13, "the rest": 2}, "other_spins_edge_below_the_valence_band_top_eV": 2.12, "other_spins_edge_above_the_conduction_band_bottom_eV": 0.88, "top_and_bottom_have_opposite_spins": false}, "structure": {"cell": {"a": 5.526, "b": 6.953, "c": 8.396, "alpha": 70.44, "beta": 74.4, "gamma": 71.83}, "sites": [["V", "1a", 0, 0, 0], ["V", "1a", 0.0072, 0.4935, 0.0093], ["V", "1a", 0.2795, 0.1852, 0.5772], ["V", "1a", 0.2785, 0.6793, 0.5817], ["V", "1a", 0.5436, 0.8615, 0.161], ["V", "1a", 0.5555, 0.3557, 0.1603], ["V", "1a", 0.6389, 0.3403, 0.7796], ["V", "1a", 0.6372, 0.8236, 0.7958], ["V", "1a", 0.9133, 0.0202, 0.3887], ["V", "1a", 0.9241, 0.5321, 0.3704], ["O", "1a", -0.0056, 0.6831, 0.7843], ["O", "1a", 0.0219, 0.7202, 0.4483], ["O", "1a", 0.1831, 0.9818, 0.5077], ["O", "1a", 0.2153, 0.9748, 0.1641], ["O", "1a", 0.2507, 0.9916, 0.8274], ["O", "1a", 0.2896, 0.3678, 0.3512], ["O", "1a", 0.3301, 0.3797, 1.0036], ["O", "1a", 0.3651, 0.3745, 0.6667], ["O", "1a", 0.5252, 0.6401, 0.7231], ["O", "1a", 0.5525, 0.674, 0.3842], ["O", "1a", 0.5891, 0.6455, 0.047], ["O", "1a", 0.6513, 0.029, 0.5602], ["O", "1a", 0.6863, 0.0276, 0.9107], ["O", "1a", 0.6978, 0.0438, 0.2175], ["O", "1a", 0.8574, 0.3096, 0.9497], ["O", "1a", 0.8726, 0.3309, 0.2594], ["O", "1a", 0.8977, 0.3305, 0.6093], ["O", "1a", 0.9623, 0.7158, 0.1194]], "relaxed_in": "r²SCAN+U (U = 1 eV on V)", "starting_structure": "a calculated one from the Materials Project"}, "ground_state": {"method": "r²SCAN+U", "program": "our DFT code", "energy_above_hull_meV_per_atom": 0, "magnetic_order": "ferromagnetic"}, "notes_on_the_results": {"notes": ["The remaining notes are on the crystal's structure and ground state.", "The electrons with a U may settle in several states, and this is the lowest that a search found in this cell."]}, "run_times": {"this_property": ["Our DFT code, r²SCAN+U single point with density of states (28 atoms, 120 k-points, 693-point k-mesh for the density of states, spin-polarised): 8.2 min on 16 vCPUs (AMD EPYC)."]}}